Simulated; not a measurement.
{"fragment": "CH3CH(CH3)OH", "formula": "C3H8O", "face": "Cu(111)", "about": "Part of a network of reactions for the thermal atomic layer deposition of Cu on itself. The slab was cut from the crystal at rev-vdW-DF2's lattice (a = 3.608 Å), and is 6.2 Å thick, with its lowest 50% of atoms held. In rev-vdW-DF2's tests of this slab with Cl, CO and an adatom, a finer k-mesh than the energies' moved an energy of adsorption by up to 0.02 eV (1.4%), a wider cell (where the site was the same) by 0.03 eV (2.2%), and more held layers by 0.04 eV (3.0%), where the percentages are of those energies' mean size.", "method": "Plane-wave PAW DFT. rev-vdW-DF2 made the structures and vibrations, from starts that learned potentials proposed, and r²SCAN+rVV10, optB88-vdW and RPBE are single points on those structures. optB88-vdW is close kin to rev-vdW-DF2, so their agreement shows little, and RPBE has no dispersion, so it binds large fragments too weakly. A star marks what is adsorbed. Each fragment is alone in its cell on a clean face, where a film that grows is crowded and rough. Energies are electronic, with no zero-point energy unless they say so. The slab is Cu64, with its lowest 32 atoms held, in a cell of 0.90 nm² by 25 Å, with a dipole correction. Its k-mesh is 2×2 shifted for structures and 4×4 shifted for energies, which are extrapolated from a Gaussian smearing of 0.2 eV. Each energy had a search for lower electronic states. rev-vdW-DF2's also tested for a magnet, and the other methods have spin only where it found one. Free molecules and solids were relaxed in rev-vdW-DF2 too, in cells and meshes of their own, and each method has one cutoff for them and the slab. Atoms count as bonded within 1.22 times the sum of their covalent radii plus 0.1 Å, and hollows of different stacking aren't told apart. Wavenumbers are with the slab held still, so by the reduced mass the stretch of a bond to one of its atoms is too low, by up to about half where that atom is much the lighter.", "search": "The learned potential PET-MAD relaxed 112 starts, which were made by docking it at random sites. It then tried 64 changes to the lowest. Another learned potential relaxed 144 more starts. DFT relaxed 5 of the proposed structures.", "known_errors": ["Against 9 binding energies of H, O and small molecules on Ru, Rh and Ir, derived from measurements, the mean absolute error was 0.33 eV (29% of the mean size) in rev-vdW-DF2, 0.49 (43%) in r²SCAN+rVV10, 0.33 (29%) in optB88-vdW and 0.29 (25%) in RPBE. In rev-vdW-DF2, all of them were too strong. RPBE's error is mostly that of NH₃ and two alkanes, which it binds too weakly or not at all. In rev-vdW-DF2, 7 differences between them of over 0.2 eV (0.61 on average) were 25% off, and 100% had the right sign. So rev-vdW-DF2 missed our pass mark (0.2 eV and 25%, with differences under 50% off and 85% right in sign). Trends between faces are barely tested. No measured case had a halogen, a precursor or a large ligand, or was on Mo or a compound.", "A random 75 early fragments were searched again, about three times as hard and from another seed. In rev-vdW-DF2 that found a state over 0.1 eV lower (3% of a mean formation energy) in 6 of them, by at most 0.8 eV. The larger ones among them had had about 50 to 65 starts on PET-MAD, where later ones have 112."], "adsorption_energy_eV": {"reaction": "CH3CH(CH3)OH(g) → CH3CH(CH3)OH*", "rev-vdW-DF2": -0.54, "r²SCAN+rVV10": -0.72, "optB88-vdW": -0.62, "RPBE": 0.18, "range": "0.90 eV, 175% of their mean size (0.18 eV without RPBE)", "signs": "differ, but only by RPBE's"}, "formation_energy_eV": {"reaction": "3 CH4(g) + H2O(g) → CH3CH(CH3)OH* + 3 H2(g)", "rev-vdW-DF2": 1.59, "r²SCAN+rVV10": 1.65, "optB88-vdW": 1.5, "RPBE": 2.77, "range": "1.27 eV, 68% of their mean size (0.15 eV without RPBE)", "signs": "agree"}, "desorption": {"about": "Whole, by detailed balance with an ideal gas, assuming that every collision sticks with no barrier, on 15 sites a nm². It may react sooner. The adsorbate's atoms vibrate harmonically on a rigid slab, with imaginary modes and those under 50 cm⁻¹ raised to that, which understates the entropy of what is loosely bound.", "°C": [200, 300, 400], "rev-vdW-DF2_zero_point_change_on_adsorbing_eV": 0.02, "free_energy_of_adsorption_at_10_Pa_eV": {"rev-vdW-DF2": [0.66, 0.89, 1.13], "r²SCAN+rVV10": [0.47, 0.71, 0.94], "optB88-vdW": [0.57, 0.81, 1.04]}, "log10_rate_constant_per_s": {"rev-vdW-DF2": [11.0, 11.8, 12.4], "r²SCAN+rVV10": [9.0, 10.2, 11.0], "optB88-vdW": [10.1, 11.1, 11.8], "range": [2.0, 1.6, 1.4]}, "unbound_at_this_structure_or_too_weakly_bound_for_a_rate_in": ["RPBE"]}, "in_rev-vdW-DF2": {"bonded": "no bond to the slab", "bonds_to_the_slab_Å": "none, and the nearest contact is 2.24 Å", "own_bonds_Å": {"C1–C5": 1.51, "C5–C7": 1.52, "C5–O11": 1.46}, "bader_charge_e": -0.01, "bader_charges_e": {"C1": 0.03, "C5": 0.44, "C7": 0.02, "O11": -1.05}, "work_function_eV": {"clean": 5.02, "with_it": 4.15}, "largest_move_of_a_slab_atom_Å": 0.1, "wavenumbers_cm-1": "26 44 52 71 93 138 223 265 360 392 454 479 785 894 910 924 1062 1089 1151 1226 1308 1341 1360 1369 1422 1426 1443 1449 2819 2911 2936 2986 3001 3015 3022 3554", "poses_and_their_eV_above_it_on_the_structures_mesh": [["no bond to the slab", 0.0], ["O to 1 Cu", 0.0], ["O to 1 Cu", 0.02]], "structure_Å": "C1 0.00 0.00 3.48; H2 0.60 -0.20 2.57; H3 -0.15 -0.95 4.00; H4 0.57 0.68 4.12; C5 -1.34 0.61 3.11; H6 -1.90 -0.09 2.45; C7 -2.19 0.98 4.30; H8 -2.43 0.08 4.89; H9 -1.67 1.69 4.95; H10 -3.15 1.42 3.98; O11 -1.04 1.81 2.32; H12 -1.83 2.39 2.34"}, "run_times": ["a search for a fragment's poses with the learned potential PET-MAD (76 atoms): 841 s on 16 vCPUs (Intel Xeon).", "relaxations with a learned potential, and not DFT (76 atoms): 14 s on one shared H100.", "rev-vdW-DF2 relaxation of a slab, 6 runs (64 to 76 atoms): 33 to 2,597 s each on 16 vCPUs (AMD EPYC, Intel Xeon).", "rev-vdW-DF2 single point on a slab, with a search for lower electronic states, 4 runs (64 to 76 atoms): 22 to 617 s each on 16 vCPUs (AMD EPYC, Intel Xeon).", "r²SCAN+rVV10 single point on a slab, with a search for lower electronic states, 2 runs (64 to 76 atoms): 210 to 214 s each on 16 vCPUs (AMD EPYC).", "optB88-vdW single point on a slab, with a search for lower electronic states, 2 runs (64 to 76 atoms): 73 to 123 s each on 16 vCPUs (Intel Xeon).", "RPBE single point on a slab, with a search for lower electronic states, 2 runs (64 to 76 atoms): 50 to 59 s each on 16 vCPUs (AMD EPYC).", "rev-vdW-DF2 force constants of an adsorbate by finite differences in the DFT code, 2 runs (76 atoms): 980 to 2,345 s each on 16 vCPUs (Intel Xeon)."]}